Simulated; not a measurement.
{"formula": "EuCuScS3", "space_group": "Cmcm", "property": "Bader charges", "method": {"name": "r²SCAN, with Bader's analysis of the density", "program": "our DFT code", "known_error": "In our tests on over 100 crystals, our DFT code's and VASP's mean charges of an element differed by 0.01 e in the median, and by about 0.3 e at most, in perchlorates, where our DFT code's match a calculation with all the electrons."}, "notes": ["A Bader charge is not an oxidation state: in a salt it's usually smaller, and in an alloy it also counts how the atoms share the space.", "Our own script averages the atoms' charges, and gives any maximum of the density on a bond between two like atoms of a non-metal or metalloid to those atoms.", "The remaining notes are on the crystal's structure and ground state.", "r²SCAN can make the volume of a compound of divalent Eu 5% too small.", "r²SCAN puts europium's filled 4f states too high, so the real gap may be much wider than r²SCAN's.", "r²SCAN can choose the wrong magnetic order, or give one to a crystal that really has none."], "caution": "The crystal's structure or ground state is in some doubt; see the notes after the results.", "values": {"mean_charges_e": {"Eu": 1.52, "Cu": 0.41, "Sc": 1.84, "S": -1.26}, "mean_basin_volumes_Å3": {"Eu": 19.2, "Cu": 12.2, "Sc": 10.2, "S": 25.2}}, "structure": {"cell": {"a": 3.804, "b": 12.679, "c": 9.71}, "sites": [["Eu", "4c", 0, 0.2503, 0.25], ["Cu", "4c", 0, 0.5273, 0.25], ["Sc", "4a", 0, 0, 0], ["S", "4c", 0, 0.9239, 0.25], ["S", "8f", 0, 0.3653, 0.5607]], "relaxed_in": "r²SCAN", "starting_structure": "a calculated one from the Open Quantum Materials Database"}, "ground_state": {"method": "r²SCAN", "program": "our DFT code", "energy_above_hull_meV_per_atom": 0, "magnetic_order": "antiferromagnetic", "kind_of_order_is_decided_in_this_method": false}, "notes_on_the_results": {"notes": ["The remaining notes are on the crystal's structure and ground state.", "The magnetic order is undecided, since the lowest states are too close to rank with confidence."]}, "run_times": {"this_property": ["Our DFT code, r²SCAN single point with Bader charges (12 atoms, 160 k-points, spin-polarised): 2.5 min on 4 vCPUs (Intel Xeon)."]}}